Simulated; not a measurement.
{"property": "core-level binding energies and their shifts (XPS)", "surface": "bare Cu(111)", "species": "What this step leaves on the surface.", "step": "Ligand's decomposition on a metal, on bare Cu(111): first Me is adsorbed alone; and in this step it breaks at its C–H bond", "equation": "Me* → CH₂* + H*", "notation": "A star marks what is bound to the surface.", "molecules": ["CH₄, methane"], "structure_from": "r²SCAN+rVV10 in our DFT code relaxed it, after a search with a learned potential. In that functional the step's energy is +0.73 eV, where a negative one is downhill. That doesn't show that the step occurs, and the product may have lower forms.", "series": ["Core levels after a step on several surfaces: first Me is adsorbed alone; and in this step it breaks at its C–H bond, changing the surface", "Core levels after a step on bare Cu(111): first L is adsorbed alone; and in this step it breaks at its C–H bond, changing the ligand L"], "slab": "The slab was cut from the bulk crystal, with 4 atomic layers. The lowest 2 are held at the bulk's places. Here its cell has 64 Cu, C and 3 H in all, on 0.88 nm², which makes 1.14 of the added species per nm².", "definition": "A binding energy is the energy that takes one electron out of that atom's core shell, with the other electrons relaxed and the nuclei held, as in the main line of an X-ray photoelectron spectrum (XPS). It counts from the Fermi level. For a shift from a gas, the clean face's work function is added. A shift is this line less the other, so that a positive one is a higher binding energy. Its initial-state part is the change in the depth of the shell's Kohn–Sham level without a hole, and its final-state part is the rest, which is negative where the hole is better screened. Satellites, multiplets and vibrations are left out.", "method": "Plane-wave PAW DFT in VASP 6.6.1, in r²SCAN, RPBE and PBEsol, all on that one structure, with a cutoff of 450 eV, real-space projectors, Gaussian smearing of 0.15 eV, a shifted 4×4 mesh, and the Coulomb kernel cut off across the vacuum. The PAW files are Cu, C and H. Each energy is the difference of two self-consistent total energies, with and without the hole (ΔSCF). The hole is spherical and has no spin, and the rest of the core is frozen. The runs have no spin. The electron goes to the Fermi level. Our own classical correction, for a charge and its mirror image with the calculated dipole, takes out the repulsion of the hole's periodic images. Charges are Bader's, from critic2, and count the hole's own. They're only a rough guide to a shift, since a hole makes its atom's basin swell, and the border between two atoms of one element moves easily. So a species' gain of Bader electrons overstates what the hole draws from the slab, most of all where its atom is bonded to the surface. A bond here is a distance within about 0.4 Å of the sum of two covalent radii.", "scale": "The calculation gives only differences, so each functional is made to match one measured line of each element, which no shift depends on: C 1s at 290.84 eV in CH4 gas (as given by Wang and Chong, 2025); Cu 2p3/2 at 932.7 eV from the Fermi level in copper (as given by the X-Ray Data Booklet).", "known_errors": "Our lab check was on faces of metals, clean and with atoms or small molecules. r²SCAN missed 19 measured shifts of the substrate's own top atoms by 0.07 eV on average, or 20% of their mean size (RPBE by 0.06 eV and PBEsol by 0.06 eV), and by 0.1 at most, and had the right sign in 15 of the 15 of 0.2 eV or more. It missed 34 binding energies by 0.20 eV on average, or 0.05% (RPBE by 0.26 eV and PBEsol by 0.27 eV), and by 0.7 at most. In a change of those from one species or surface to another it missed by 0.29 eV, or 23% of the changes' mean size. That met our own marks. On the molecules by which we chose the PAW files, r²SCAN's shifts differed on average from those of all-electron PySCF, whose whole core relaxes, by 0.05 eV for C (1%; 10 molecules; 0.03 eV in the final-state part alone) and 0.09 eV for Cu (16%; 3 molecules; 0.10 eV in the final-state part alone). In tests on Al, Cu or Ru, a line moved by 0.02 eV on average and 0.07 at most with the holes twice as far apart, at the same coverage (6 holes, in PBEsol); by 0.01 eV on average and 0.02 at most with a finer k-mesh (6 holes, in PBEsol); by 0.04 eV on average and 0.14 at most with a cutoff of 600 eV and exact projectors (6 holes, in r²SCAN). At the top of a tall species the holes' distance moved one by 0.11 eV. No thicker slab of a metal was tested. No shift of a surface species from a free molecule was checked against measurements, and such a one also has the error of the face's vacuum level. The lines are for this coverage, and include the field of the species in the other cells. In three PBEsol tests outside metals, a quarter of the coverage moved a line by 0.14 to 0.37 eV, or 14 to 27% of the species' change to the vacuum level. A line also depends on its structure: bonds 0.02 Å shorter moved one molecule's Hf 4f by 0.22 eV.", "substrate": {"about": "Its own lines are of a hole in a supercell of 64 atoms of the bulk crystal, at the slab's calculated lattice. The scales' crystals have lattices of their own, so even a pure metal's line can differ a little from the one that sets its scale.", "binding_energy_eV": {"Cu 2p3/2": {"r²SCAN": 932.8, "RPBE": 932.81, "PBEsol": 932.81}}, "clean_face's_work_function_eV": {"r²SCAN": 4.85, "RPBE": 4.61, "PBEsol": 4.92}, "work_function_with_the_species_in_r²SCAN_eV": 4.67}, "lines": [{"line": "C 1s", "atom": "C1", "which_is": "C in CH2, bonded to 2 H, and to 3 Cu of the surface", "atoms_like_it_with_itself": 1, "bond_lengths_ang": {"H": [1.1, 1.1], "surface Cu": [1.97, 2.01, 2.03]}, "height_over_the_clean_face's_outermost_heavy_atom_ang": 1.4, "binding_energy_eV": {"r²SCAN": 282.56, "RPBE": 282.71, "PBEsol": 282.85}, "shifts": [{"from": "free CH4's C bonded to 4 H", "eV": {"r²SCAN": -3.43, "RPBE": -3.52, "PBEsol": -3.06}, "initial-state_part_in_r²SCAN_eV": 1.68, "final-state_part_in_r²SCAN_eV": -5.11}], "in_r²SCAN": {"bader_charge_without_and_with_the_hole_e": [-0.59, -1.25], "species'_gain_of_bader_electrons_with_the_hole": 0.97, "correction_for_the_hole's_images_already_included_eV": -0.01}}, {"line": "Cu 2p3/2", "atom": "Cu2", "which_is": "surface Cu bonded to 9 Cu, and to C of the species", "atoms_like_it_with_itself": 3, "bond_lengths_ang": {"Cu": "2.49 to 2.62", "species C": [2.01]}, "height_over_the_clean_face's_outermost_heavy_atom_ang": 0.1, "binding_energy_eV": {"r²SCAN": 932.72, "RPBE": 932.73, "PBEsol": 932.74}, "shifts": [{"from": "the substrate's own line", "eV": {"r²SCAN": -0.09, "RPBE": -0.08, "PBEsol": -0.07}, "initial-state_part_in_r²SCAN_eV": 0.06, "final-state_part_in_r²SCAN_eV": -0.15}], "in_r²SCAN": {"bader_charge_without_and_with_the_hole_e": [0.14, 0.63], "range_of_the_like_atoms'_initial-state_shifts_from_this_one_eV": [-0.16, 0.13], "correction_for_the_hole's_images_already_included_eV": 0.0}}, {"line": "Cu 2p3/2", "atom": "Cu3", "which_is": "surface Cu bonded to H and 9 Cu", "atoms_like_it_with_itself": 3, "bond_lengths_ang": {"H": [1.73], "Cu": "2.50 to 2.55"}, "height_over_the_clean_face's_outermost_heavy_atom_ang": 0.0, "binding_energy_eV": {"r²SCAN": 932.68, "RPBE": 932.7, "PBEsol": 932.71}, "shifts": [{"from": "the substrate's own line", "eV": {"r²SCAN": -0.12, "RPBE": -0.11, "PBEsol": -0.1}, "initial-state_part_in_r²SCAN_eV": -0.18, "final-state_part_in_r²SCAN_eV": 0.06}], "in_r²SCAN": {"bader_charge_without_and_with_the_hole_e": [0.07, 0.56], "range_of_the_like_atoms'_initial-state_shifts_from_this_one_eV": [-0.04, 0.05], "correction_for_the_hole's_images_already_included_eV": 0.0}}], "agreement_of_the_functionals": {"shifts_whose_sign_they_agree_on": 2, "shifts_whose_sign_they_disagree_on": 0, "other_shifts_within_0.1_eV_of_zero_in_one_or_more": 1, "their_mean_span": "0.16 eV, or 14% of the shifts' mean size"}, "clean_face's_top_atoms'_binding_energies_in_r²SCAN_eV": ["Cu bonded to 9 Cu, 0.0 Å deep: 932.48", "Cu bonded to 12 Cu, 2.0 Å deep: 932.77"], "structure": {"about": "In Å, with z along the outward normal. The atoms with lines are numbered, and the rest of the species and the slab's nearest atoms follow.", "cell_ang": [[10.07, 0.0, 0.0], [-5.035, 8.721, 0.0], [0.0, 0.0, 19.0]], "atoms": ["C1 0.00 0.00 0.00", "Cu2 0.10 -1.48 -1.36", "Cu3 3.84 0.73 -1.38", "H -0.50 -0.70 0.69", "H 0.66 0.61 0.65", "H 3.85 -0.72 -0.42", "Cu -1.24 0.77 -1.32", "Cu 1.31 0.72 -1.38", "Cu 1.31 -3.65 -1.43", "Cu 2.59 -1.46 -1.35", "Cu 5.07 -1.45 -1.37", "Cu 2.56 1.44 -3.42", "Cu 0.05 -2.89 -3.43", "Cu 6.35 0.74 -1.43", "Cu 5.08 2.91 -1.43", "Cu 5.08 1.45 -3.45", "Cu 2.57 2.91 -1.44", "Cu -1.21 -3.64 -1.43", "Cu 1.32 -0.73 -3.45", "Cu 3.82 -0.73 -3.48", "Cu -1.20 -0.72 -3.44", "Cu -2.50 -1.47 -1.45", "Cu 0.04 2.94 -1.44", "Cu 2.57 -2.89 -3.44", "Cu -3.74 -0.72 -3.45", "Cu 3.83 3.63 -3.47"]}, "run_times": ["the ground state of a slab in VASP, in PBEsol and then RPBE and then r²SCAN (68 atoms): 1,393 s on 16 vCPUs (AMD EPYC).", "a core hole of a slab in VASP, in PBEsol and then RPBE and then r²SCAN, 3 runs (68 atoms): 1,156 to 2,149 s each on 16 vCPUs (AMD EPYC, Intel Xeon)."]}